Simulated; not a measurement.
{"formula": "Fe3GaAs", "space_group": "P-6m2", "property": "magnetic ground state among collinear orders", "method": {"name": "r²SCAN", "program": "dft", "known_error": "On metals of V to Ni other than oxides and halides in our tests, it told rightly whether a magnet has a net moment or is an antiferromagnet in 82 of 96, made strong magnets' net moments 14% too large on average, and gave moments to 13 of 22 that have no magnetic order. Its competing phases and elements may have used any of our builds. Put on one zero, their energies agreed within 0.13 meV per atom in nine of ten, but about one magnetic run in fifty ended in another state."}, "notes": ["The moments are spins alone, and a site's is that within a sphere whose radius is about 0.4 of its atom's shortest bond.", "A label such as Fe1 counts that element's sites, in the structure's order.", "Moments that are too large can reverse the polarisation's sign, as they do in iron.", "r²SCAN puts the magnetic metals Cr, Fe and Co too low in energy beside many of their compounds, so one that has been made can seem unstable, most of all where that element is among its competing phases.", "In our tests r²SCAN made most magnetic metals' net moments too large, a few by over half. A weak moment can be several times too large, and even a large one may not be real."], "caution": "Some of these results are doubtful; see the notes after them.", "structure": {"cell": {"a": 4.057, "c": 4.902}, "sites": [["Fe", "1a", 0, 0, 0], ["Fe", "2h", "1/3", "2/3", 0.249], ["Ga", "1e", "2/3", "1/3", 0], ["As", "1b", 0, 0, 0.5]], "relaxed_in": "r²SCAN", "starting_structure": "a calculated one from the Alexandria database"}, "values": {"magnetic_order": "ferromagnetic", "kind_of_order_is_decided_in_this_method": true, "net_moment_μB_per_formula_unit": 7.42, "magnetisation_T": 1.24, "site_moments_μB": {"Fe1": 2.24, "Fe2": 2.79, "Ga": -0.09, "As": -0.06}, "spin_polarisation_at_fermi_level_percent": -36, "list_of_orders": [{"order": "parallel spins", "energy_meV_per_magnetic_atom": 0}, {"order": "spins opposed in none of the Fe2–Fe2 pairs at 2.44 Å, all at 2.46 Å, none of the Fe1–Fe2 pairs at 2.64 Å and none at 4.84 Å", "energy_meV_per_magnetic_atom": 72}, {"order": "spins opposed in none of the Fe2–Fe2 pairs at 2.44 Å, none at 2.46 Å, 1/3 of the Fe1–Fe2 pairs at 2.64 Å and 2/3 at 4.84 Å", "energy_meV_per_magnetic_atom": 92}, {"order": "spins opposed in all of the Fe2–Fe2 pairs at 2.44 Å, none at 2.46 Å, half of the Fe1–Fe2 pairs at 2.64 Å and half at 4.84 Å", "energy_meV_per_magnetic_atom": 215}]}, "ground_state": {"method": "r²SCAN", "program": "dft", "energy_above_hull_meV_per_atom": 119}, "notes_on_the_results": {"notes": ["By their coarse meshes of k-points, the list's energies can be several meV off.", "The polarisation is averaged over about 0.1 eV, and is negative since it favours the minority spin.", "This is the lowest state found from 18 collinear starts. The list's distances and energies, per Fe, are from rougher runs with fewer k-points, on the structure relaxed from parallel spins. With the two compared states relaxed and with the full k-points, the best other state lies 54 meV per Fe higher. The list leaves out further states, from +95 up."]}}